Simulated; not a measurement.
{"formula": "WOCl4", "space_group": "I4", "property": "relaxed structure and ground state", "method": {"name": "PBE0", "program": "dft", "in_general": "The crystal is relaxed with density functional theory in a plane-wave PAW code, using PBE0, a hybrid functional with a quarter of exact exchange, with spin. DFT starts from a learned potential's guess (PET-MAD or PET-OMat) where that lies near the starting structure, and from the starting structure too where the guess goes far. A few collinear magnetic orders are tried wherever a moment survives, and the relaxation keeps the starting symmetry unless such an order lowers it. All this is at 0 K, for perfectly ordered crystals, without zero-point energy, spin–orbit coupling, a Hubbard U or long-range dispersion forces. Here r²SCAN relaxes each crystal first and searches its magnetic orders. PBE0 then relaxes it again on a coarser k-mesh, and its energy is corrected to the usual mesh by the change that r²SCAN shows between the two. In HSE06, where we tested it, that leaves an error of about 2 meV per atom in an insulator, and up to 20 in a metal. Where both functionals give a crystal no moments and a gap of over 0.15 eV, and r²SCAN shows that the coarser mesh displaces its structure, that is corrected in the same way."}, "caution": "Some of these results are doubtful; see the notes after them.", "structure": {"cell": {"a": 9.606, "c": 3.995}, "sites": [["W", "2a", 0, 0, 0], ["O", "2a", 0, 0, 0.4265], ["Cl", "8c", 0.0523, 0.7709, 0.9145]], "relaxed_in": "PBE0", "starting_structure": "a measured one from the Crystallography Open Database", "before_relaxation": {"space_group": "I4", "cell": {"a": 8.48, "c": 3.995}, "sites": [["W", "2a", 0, 0, 0], ["O", "2a", 0, 0, 0.455], ["Cl", "8c", 0.0669, 0.7416, 0.9211]]}}, "values": {"volume_Å3_per_atom": 30.72, "density_g_per_cm3": 3.08, "formation_energy_eV_per_atom": -1.222, "band_gap_eV": 3.77, "least_direct_gap_eV": 3.87, "magnetic_order": "none"}, "measured": ["Measured at an unlisted temperature: a = 8.480 Å and c = 3.995 Å (Hess and Hartung, Zeitschrift für anorganische und allgemeine Chemie 344, 157, 1966; COD 1537407). The relaxed volume is 28.3% larger. In the measured cell, the relaxed fractional coordinates put every atom within 0.28 Å of its measured place."], "notes_on_the_results": {"notes": ["Relaxed WOCl₄: space group I4, 6 atoms in the primitive cell, 30.72 Å³ per atom, 3.08 g/cm³", "Neighbours: W has 2 O at 1.70 and 2.29 Å and 4 Cl at 2.28 Å [WO₂Cl₄ octahedron, uneven bonds, angles 81 to 99°]. O has 2 W at 1.70 and 2.29 Å (180° apart). Cl has 1 W at 2.28 Å. The shortest W–W distance is 3.99 Å.", "The strongest bonds, judged by their lengths, form chains, and the shortest contact between those is Cl–Cl at 4.25 Å.", "Formation energy: −1.222 eV per atom, from bcc W (space group Im-3m), O₂ molecules and Cl₂ molecules.", "Magnetism: no moments.", "r²SCAN had relaxed the crystal to 25.24 Å³ per atom.", "Band gap (PBE0): 3.77 eV, indirect, from the zone-boundary point k = (0.5, 0.5, 0.5) to Γ. The least direct gap is 3.87 eV, at Γ. On this structure r²SCAN's gap is 2.20 eV, and its least direct gap is 2.29 eV. Here k is in the reciprocal axes of the conventional cell."], "on_the_method": {"caveats": ["Its layers, chains or molecules are all but unbound in this functional, so its volume probably depends on where the relaxation stopped."]}}, "run_times": {"this_calculation": ["r²SCAN single point, 3 runs (6 atoms): from 3 s (24 k-points) to 12 s (192 k-points) on 4 vCPUs (AMD EPYC), summing to 25 s.", "r²SCAN relaxation (6 atoms, 81 k-points, 10 steps): 38 s on 4 vCPUs (Intel Xeon).", "r²SCAN relaxation (6 atoms, 320 k-points, 2 steps): 4 s on 16 vCPUs (AMD EPYC).", "PBE0 relaxation, 2 runs (6 atoms): 19 s (24 k-points, 2 steps) and 3.4 min (45 k-points, 14 steps) on 16 vCPUs.", "r²SCAN single point with band energies, 2 runs (6 atoms, 48 k-points): 5 s (bands at 7 k-points) and 8 s (bands at 67 k-points) on 4 vCPUs (AMD EPYC).", "PBE0 single point with band energies (6 atoms, 81 k-points, bands at 1 k-point): 21 s on 16 vCPUs (AMD EPYC).", "Together these used 71 vCPU-minutes."]}}